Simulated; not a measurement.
{"property": "capture of carriers at a defect's level", "host": "monoclinic HfO₂", "formula": "HfO2", "space_group": "P2_1/c", "defect": "a vacancy of Hf next to an interstitial H", "symbol": "v_Hf–H_i", "level": "(-1/-2)", "series": ["Capture at the levels of v_Hf–H_i in monoclinic HfO₂", "Capture at the (-1/-2) level of v_Hf in monoclinic HfO₂, alone and with a neighbouring defect", "Capture at the (-1/-2) level of H_i in monoclinic HfO₂, alone and with a neighbouring defect"], "method": "Every value is calculated by DFT, and not measured, in our plane-wave PAW DFT code. Each is under its method's name: the screened hybrid HSE06; DD-r²SCAN, which is r²SCAN with a share of 1/ε∞ = 0.22 of unscreened exact exchange; the middle-range hybrid HISS; or plain r²SCAN, whose gap is too narrow. The cell has 144 sites, on r²SCAN's lattice, with one mean-value k-point and smooth cutoffs centred on 510 eV (HSE06 and HISS) and 540 eV (DD-r²SCAN and r²SCAN). Each charge's start came from a search of many sites, shapes and spins in r²SCAN and HSE06, on an earlier build. HSE06 relaxed those starts. To find two states that a downhill path joins, one charge's structure is then given the other charge and relaxed. Each method relaxed both states at those spins, and followed each along the line through the minima, with closed shells kept unpolarised. Lower electronic states were searched for at both minima's structures, and not at the other points. The points take a looser SCF tolerance than the default, which moved a test's energy by under 0.2 meV. Where the carrier leaves its orbital on the defect, the difference of the two curves is extended as a straight line. Levels have Kumagai and Oba's correction (Phys. Rev. B 89, 195205), and count from that method's own band edges. The ions beyond the cell are added, as a second vibration that a point charge displaces, to the relaxation energies, Huang–Rhys factors, light, barriers and cross-sections. Cross-sections follow Alkauskas, Yan and Van de Walle (Phys. Rev. B 90, 075202), on each method's anharmonic curves. All take HSE06's electron–phonon coupling with the bands within 26 meV of the edge, uncorrected for the cell's charge, and a point charge's Sommerfeld factor at HSE06's harmonic mean mass. That analysis is by our own code. There is no spin–orbit coupling, dispersion term, vibrational entropy or narrowing of the gap by vibrations.", "lab_check": {"result": "This kind missed most of the marks that were set before it was compared with measurements. Only its levels passed. The figures are HSE06's, mostly for Si, Ge and GaN, and no gate oxide or silicon nitride was checked.", "levels": "Passed in HSE06 and DD-r²SCAN, and missed in the other two. 55 of 57 were found, and missed by 0.13 eV on average (10% of the gap), and by up to 0.67. DD-r²SCAN's missed by 0.13, HISS's by 0.18 and r²SCAN's by 0.28. Differences within a host missed by 0.14 eV, which is 90% of their mean size, though those over 0.2 eV had the right sign in 93% of pairs. The only three in oxides (Ga₂O₃ and ZnO) were all about 0.4 eV too shallow (34 to 71% of their depth). HSE06's gaps of GaN and AlN are 8% too narrow, and the other hybrids' 5 to 16% too wide. Oxides' gaps may be further off.", "relaxation_energies": "Missed. 20 were too large by 0.17 eV on average (53% of the measured mean), as an offset and not a factor, and the other hybrids' were larger still. In GaN about 0.07 eV of that comes from how the measured ones are defined. Changes within a host were good to 28%, and those over 0.1 eV had the right sign in 96% of pairs. Ten phonon energies were 37% too low, largely as they leave out the ions beyond the cell.", "light": "Missed. All 16 energies were too low, by 0.45 eV on average (17%; DD-r²SCAN's missed by 12% and HISS's by 11%) and by up to 1.3 in ZnO, though changes over 0.2 eV within a host all had the right sign. Ten widths in GaN were within 11% on average, but their order was unreliable.", "cross_sections": "Missed badly. 30 of 44 got a value. The 16 that release under three times their relaxation energy were off by a median factor of 10, and by up to 10⁵. The other 14 were off by a median factor of about 6,000, and by up to 10¹⁰ or more, nearly all too low, as were all 7 at attractive centres.", "barriers": "Missed. The cross-sections' own had a value for only 11, which missed by 0.02 eV on average, or as much as their size. Of the 16 classical barriers on the curves, 8 were under 0.1 eV, and the rest were 0.12 to 2.3 eV. So a high barrier or a small cross-section here doesn't show that the real capture is slow."}, "known_error": "A random sample, of 69 levels of 25 defects, was repeated in HSE06 in a cell about twice as large, at one k-point. In gaps over 2 eV the levels moved by 0.3% of the gap on average, the relaxation energies by 1.5% of their mean and the barriers by 5% of theirs. In narrower gaps those were 1.3%, 7% and 27%, the last mostly in a few cases. Cross-sections typically moved under twofold, but at worst by over 10⁵ (in Ge). By the later, fuller set of those repeats, about one in nine distances between the minima, and one in seven Huang–Rhys factors, moved by 10% or more. Searching 26 crossings in all coordinates changed their barriers by about 20% of their mean, and lowered 5 by over 0.1 eV. In a small cell, VASP's HSE06 repeated 172 sums of the two relaxation energies to 0.3% of their mean in the wider gaps, and to 0.5% in the narrower. In one more it ended in another electronic state, and was 55% higher. A barrier that rests on an extended curve is rough. Searching 61 defects again, with three times the random moves, found a lower state at 7 of their 183 stable charges (4%).", "definitions": "Q is the mass-weighted distance along the straight line from the higher charge's minimum (x = 0) to the lower's (x = 1). A charge's relaxation energy is its energy at the other's structure above its own minimum. Its phonon energy is from the cell's curvature along Q about that minimum, and its Huang–Rhys factor counts the phonons in its relaxation. A barrier on the curves is the least classical energy at which the two states meet, with the carrier at its band's edge. Tunnelling or a crossing off the line can make a real activation energy far lower, and a repulsive centre's field adds to it. Marcus's is (released − λ)²/4λ, for the mean relaxation energy λ, where the two are within twofold. A capture is inverted if it releases more than the final charge's relaxation energy. Light's energies are vertical ones, between the level and that band's edge. They're given where they lie in the gap and both charges keep the carrier on the defect, and don't show that it glows. A width is at half height, for a Gaussian. It takes one vibration along the line for all those in the cell, and so is narrower than they would give wherever soft and stiff ones both take part. A cross-section is for direct capture by many phonons alone, into one final structure, and is the coefficient over √(3kT/m), with the density-of-states mass. It leaves out capture through excited or hydrogen-like states, other vibrations, Auger capture and light, so a real one can be far larger. The carrier is taken to be in its band, though many oxides trap holes by themselves. A host's atom between the sites, with an empty site beside it, has sometimes just swung aside by about 1 Å, with its bonds whole. A small v is a vacancy.", "notes_with_values_in_HSE06_unless_they_name_another_method": ["In this host HSE06 traps a hole with no defect, about 0.11 eV from its band's edge. So a defect binds one only by as much as its level is deeper than that.", "Some of these results are doubtful; see the notes after them."], "band_gap_eV": {"HSE06": 5.72, "DD-r²SCAN": 6.58, "HISS": 6.58, "r²SCAN": 4.59}, "level_above_valence_band_eV": {"HSE06": 2.1, "DD-r²SCAN": 2.27, "HISS": 2.59, "r²SCAN": 1.13}, "distance_between_the_minima_u½Å": {"HSE06": 6.52, "DD-r²SCAN": 6.61, "HISS": 6.44, "r²SCAN": 7.27}, "longest_move_of_an_atom_Å": {"HSE06": 0.8, "DD-r²SCAN": 0.87, "HISS": 0.8, "r²SCAN": 1.12}, "part_of_each_relaxation_energy_from_ions_beyond_the_cell_eV": 0.28, "states": [{"charge": -1, "net_spin_μB": 0, "structure_in_HSE06": "One H lies between the sites, with 1 O at 0.97 Å. A 7-fold site of Hf is empty, 1.27 Å from the H. Of the host's other atoms, these have drawn together: Hf–O from 3.74 to 2.88 Å and O–O from 2.79 to 1.44 Å. Of the host's other atoms, these have drawn apart: Hf–O from 2.14 to 3.09 Å.", "relaxation_is_a_rough_one_from_an_extended_curve_in": "HSE06 and DD-r²SCAN", "relaxation_energy_eV": {"HSE06": 3.09, "DD-r²SCAN": 3.19, "HISS": 3.88, "r²SCAN": 1.67}, "phonon_energy_meV": {"HSE06": 92, "DD-r²SCAN": 89, "HISS": 99, "r²SCAN": 65}, "Huang_Rhys_factor": {"HSE06": 34.0, "DD-r²SCAN": 36.0, "HISS": 40.0, "r²SCAN": 25.0}}, {"charge": -2, "net_spin_μB": 1, "structure_in_HSE06": "One H lies between the sites, with 1 O at 0.97 Å. A 7-fold site of Hf is empty, 1.23 Å from the H.", "relaxation_is_a_rough_one_from_an_extended_curve_in": "HISS and r²SCAN", "relaxation_energy_eV": {"HSE06": 3.98, "DD-r²SCAN": 4.33, "HISS": 4.8, "r²SCAN": 4.1}, "phonon_energy_meV": {"HSE06": 32, "DD-r²SCAN": 33, "HISS": 33, "r²SCAN": 33}, "Huang_Rhys_factor": {"HSE06": 120.0, "DD-r²SCAN": 130.0, "HISS": 140.0, "r²SCAN": 120.0}}], "electron_capture": {"reaction": "v_Hf–H_i(-1) + e⁻ → v_Hf–H_i(-2)", "centre": "repulsive", "energy_released_eV": {"HSE06": 3.62, "DD-r²SCAN": 4.31, "HISS": 3.98, "r²SCAN": 3.46}, "barrier_rests_on_an_extended_curve_in": "HSE06, DD-r²SCAN, HISS and r²SCAN", "barrier_on_the_curves_eV": {"HSE06": 0.05, "DD-r²SCAN": 0.01, "HISS": 0.07, "r²SCAN": 0.05}, "Marcus's_barrier_eV": {"HSE06": 0.0, "DD-r²SCAN": 0.02, "HISS": 0.01}, "doubts_on_the_cross_section": "In HSE06 and HISS the curves cross close to the minimum at which the coupling was taken, where a coupling that is linear in the move vanishes, so the cross-section may be off tenfold or more, mostly by being too small. The coupling was taken at a minimum beyond the stretch over which the curves follow one orbital, so it may be another orbital's.", "direct_multiphonon_cross_section_at_300_K_cm²": {"HSE06": 1.1e-19, "HISS": 7.5e-20}, "its_range_among_the_hybrids_in_decades": 0.2, "in_HSE06": {"coupling_eV_per_u½Å": 0.018, "coupling_taken_at": "v_Hf–H_i(-1)", "Sommerfeld_factor_at_300_K": 0.009, "coefficient_at_300_K_cm³_per_s": 1.1e-12, "cross_section_cm²": {"150 K": 2.6e-20, "450 K": 2.4e-19}, "its_activation_energy_near_300_K_eV": 0.05}}, "hole_capture": {"reaction": "v_Hf–H_i(-2) + h⁺ → v_Hf–H_i(-1)", "centre": "attractive", "energy_released_eV": {"HSE06": 2.1, "DD-r²SCAN": 2.27, "HISS": 2.59, "r²SCAN": 1.13}, "barrier_rests_on_an_extended_curve_in": "r²SCAN", "Marcus's_barrier_eV": {"HSE06": 0.15, "DD-r²SCAN": 0.15, "HISS": 0.18}, "doubts_on_the_cross_section": "The coupling was taken at a minimum beyond the stretch over which the curves follow one orbital, so it may be another orbital's. An attractive centre often captures much faster through its hydrogen-like states.", "direct_multiphonon_cross_section_at_300_K_cm²": {"HSE06": 6.3e-21, "DD-r²SCAN": 9.9e-21, "HISS": 7.5e-23}, "its_range_among_the_hybrids_in_decades": 2.1, "in_HSE06": {"coupling_eV_per_u½Å": 0.027, "coupling_taken_at": "v_Hf–H_i(-1)", "Sommerfeld_factor_at_300_K": 30.0, "coefficient_at_300_K_cm³_per_s": 4.1e-14, "cross_section_cm²": {"150 K": "under 1e-24", "450 K": 2.5e-18}, "its_activation_energy_near_300_K_eV": 0.46}}, "agreement_between_methods": {"the_level_lies": {"in the gap's lower half": "HSE06, DD-r²SCAN, HISS and r²SCAN"}, "the_lower_barrier_on_the_curves_is": {"the electron's": "HSE06, DD-r²SCAN, HISS and r²SCAN"}, "the_electron's_capture_is": {"not inverted": "HSE06, DD-r²SCAN, HISS and r²SCAN"}, "the_hole's_capture_is": {"not inverted": "HSE06, DD-r²SCAN, HISS and r²SCAN"}, "range_of_λ_among_the_hybrids_as_percent_of_its_mean": 21}, "atoms_in_HSE06": {"orbital_that_takes_the_carrier": "By Löwdin's projections at x = 0.43 and one k-point, which can make like atoms differ, it has 47% on O2 (mostly p) and 32% on O3 (mostly p), and 2% on the half of the atoms that is furthest from the defect.", "bonds_and_near_distances_that_change_most_Å_from_-1_to_-2": ["O3–O2 1.441 → 2.950", "Hf4–O2 3.086 → 2.212", "Hf3–O2 2.882 → 3.519", "O3–O5 3.939 → 4.418", "O7–O2 4.115 → 4.493", "O5–O2 3.033 → 2.669", "Hf2–O3 2.141 → 1.923", "Hf3–O3 2.152 → 1.946", "Hf2–O8 2.103 → 2.255"], "shortest_distances_between_a_vacancy's_neighbours_Å": ["O–O 1.44 → 2.95 (2.79 in the perfect crystal)", "O–O 2.59 → 2.75 (2.57 in the perfect crystal)", "O–O 2.76 → 2.75 (2.53 in the perfect crystal)", "O–O 2.79 → 2.79 (2.57 in the perfect crystal)", "O–O 2.83 → 2.83 (2.65 in the perfect crystal)", "O–O 3.03 → 2.67 (2.53 in the perfect crystal)"], "columns": "atom | place at x = 0, in Å from the defect's middle | move to x = 1, in Å | moments at x = 0 and 1, in μB | Bader charges likewise", "nearest_atoms": ["H1 | 0.44 -0.46 -0.04 | -0.03 0.01 0.00 | 0.00 0.00 | 0.64 0.64", "O1 | 1.32 -0.66 0.29 | 0.00 0.10 -0.04 | 0.00 0.01 | -1.32 -1.32", "O2 | 0.67 2.04 0.27 | -0.04 0.16 -0.78 | 0.00 0.83 | -0.70 -0.78", "O3 | 0.57 1.46 1.58 | -0.29 -0.38 0.61 | 0.00 0.00 | -0.76 -1.29", "O4 | -1.13 -1.11 -1.47 | 0.00 0.00 -0.01 | 0.00 0.00 | -1.36 -1.36", "O5 | -1.59 1.62 -1.71 | -0.07 0.00 -0.03 | 0.00 0.00 | -1.36 -1.36", "O6 | -2.16 1.70 1.19 | -0.04 0.00 -0.01 | 0.00 0.00 | -1.36 -1.36", "O7 | -1.64 -1.20 1.32 | 0.01 -0.02 -0.01 | 0.00 0.00 | -1.35 -1.35", "Hf1 | 2.49 -2.20 -0.44 | -0.01 0.03 0.02 | 0.00 0.00 | 2.77 2.77", "Hf2 | 2.04 0.03 2.18 | -0.12 0.05 0.04 | 0.00 0.00 | 2.77 2.76", "Hf3 | -0.92 2.64 2.60 | 0.03 -0.07 0.04 | 0.00 0.00 | 2.77 2.75", "O8 | 3.55 -1.10 1.24 | 0.00 -0.01 -0.03 | 0.00 0.00 | -1.40 -1.42", "Hf4 | -0.11 2.63 -2.66 | 0.06 -0.02 0.08 | 0.00 0.01 | 2.74 2.76", "Hf5 | 2.46 3.05 -0.27 | 0.09 0.03 -0.12 | 0.00 0.01 | 2.75 2.74", "O9 | -0.03 1.80 4.34 | -0.15 0.24 0.30 | 0.00 0.00 | -1.37 -1.36", "O10 | 1.34 4.67 0.30 | -0.04 -0.12 0.00 | 0.00 0.06 | -1.36 -1.34"]}, "curves_in_HSE06": {"columns": "x | Q in u½Å | the cell's energy in eV above its own minimum, of v_Hf–H_i(-1) | of v_Hf–H_i(-2). Brackets mark a point that the curve leaves out, as one charge's electrons are changing their state there or before it, and a dash one that wasn't obtained.", "points": ["-0.21 | -1.36 | 2.668 | –", "-0.17 | -1.08 | 1.448 | –", "-0.12 | -0.77 | 0.620 | –", "-0.09 | -0.58 | 0.324 | (4.310)", "0.00 | 0.00 | 0.000 | (3.701)", "0.14 | 0.93 | 0.443 | 2.437", "0.29 | 1.86 | 1.244 | 1.479", "0.43 | 2.79 | 1.997 | 0.983", "0.57 | 3.73 | 2.469 | 0.694", "0.71 | 4.66 | 2.648 | 0.359", "0.86 | 5.59 | 2.698 | 0.093", "1.00 | 6.52 | (2.718) | 0.000", "1.18 | 7.67 | (2.809) | 0.168", "1.33 | 8.66 | – | 0.648", "1.46 | 9.53 | – | 1.450", "1.59 | 10.35 | – | 2.661"]}, "host_crystal": {"primitive_cell_Å": ["5.1136 0.0000 -0.0068", "0.0000 5.1816 0.0000", "-0.8647 0.0000 5.2237"], "supercell_matrix": [[-1, 2, -1], [1, 2, 1], [2, -1, -1]], "nearest_image_Å": 12.4, "means_over_directions_in_r²SCAN": {"optical_permittivity": 4.55, "static_permittivity": 17.6, "mean_longitudinal_optical_phonon_meV": 83}, "masses_of_one_band_and_valley_in_HSE06": {"electron": {"density_of_states": 1.6, "harmonic_mean": 1.3}, "hole": {"density_of_states": 3.1, "harmonic_mean": 2.7}}}, "notes_on_the_results": {"notes_with_values_in_HSE06_unless_they_name_another_method": ["At the other charge's structure v_Hf–H_i(-1) has a lower electronic state than the one whose values are given: by 1.70 eV in HISS (net spin 2 μB) and 0.56 eV in r²SCAN (net spin 2 μB).", "This v_Hf–H_i(-2) lies 0.05 eV above the lowest that was found at that charge. The level between the two charges' lowest states is at 2.05 eV from the valence band's edge.", "v_Hf–H_i(-2) is never the lowest charge (a negative U), by at least 0.24 eV: -1 and -3 are equal at 1.81 eV from the valence band's edge.", "In HSE06 and DD-r²SCAN the carrier changes its orbital on the defect between the minima. The curves keep to one orbital, so barriers beyond that change are less sure.", "In HSE06, DD-r²SCAN and HISS an atom moves by over 0.6 Å, so one straight vibration describes the change only roughly.", "In r²SCAN an atom ended over 0.25 Å from its start, so the values are for another structure than HSE06's.", "In r²SCAN the relaxation energy of v_Hf–H_i(-1) is from a calculated point that the curves leave out, where the carrier has partly spread. The extended curve passes above it, at 2.37 eV, since the spreading lowers that point and the extension can overshoot, so the hole's barrier is rough.", "In r²SCAN a curve has a hump between the minima, so the straight line is a poor path, and its barriers, phonon energies and cross-sections may be far off."]}, "run_times": ["HSE06 relaxation and search for lower electronic states in our DFT code, 3 runs (144 atoms): 28 to 66 s each on one H100.", "HSE06 in our DFT code: both charges' relaxations, the points of both curves, and the searches for lower electronic states (144 atoms): 295 s on one H100.", "HSE06 relaxation of the perfect supercell, and band edges in the primitive cell, in our DFT code (144 atoms): 19 s on one H200.", "HSE06 electron–phonon couplings with the band edges in our DFT code (144 atoms): 74 s on one H100.", "DD-r²SCAN in our DFT code: both charges' relaxations, the points of both curves, and the searches for lower electronic states (144 atoms): 446 s on one H100.", "DD-r²SCAN relaxation of the perfect supercell, and band edges in the primitive cell, in our DFT code (144 atoms): 17 s on one H200.", "HISS in our DFT code: both charges' relaxations, the points of both curves, and the searches for lower electronic states (144 atoms): 419 s on one H100.", "HISS relaxation of the perfect supercell, and band edges in the primitive cell, in our DFT code (144 atoms): 49 s on one H200.", "r²SCAN in our DFT code: both charges' relaxations, the points of both curves, and the searches for lower electronic states (144 atoms): 1,580 s on 32 vCPUs (AMD EPYC 9755).", "r²SCAN relaxation of the perfect supercell, and band edges in the primitive cell, in our DFT code (144 atoms): 20 s on 32 vCPUs (AMD EPYC)."]}